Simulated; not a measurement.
{"formula": "TiNbSn4", "space_group": "I4/mcm", "property": "plasma frequency and Fermi velocity", "method": {"name": "r²SCAN", "program": "The DFT code and BoltzTraP2 26.3.1", "known_error": "In our tests on 28 metals, its plasma frequencies missed the measured ones by 13% in the median and were mostly too high, most of all in the magnets Fe and FeSn, at 1.7 and 2.6 times the measured."}, "notes": ["BoltzTraP2 interpolated the bands from 187 irreducible k-points. The sums over the Fermi surface are at 300 K, without spin–orbit coupling. The plasma frequency is Drude's, unscreened. All electrons are taken to have one mean free path λ, which isn't calculated. Correlations that make electrons heavier are left out.", "The remaining notes are on the crystal's structure and ground state.", "r²SCAN puts grey tin, the reference for Sn, about 0.1 eV per atom too far below white tin, the metal (against the real difference in Mehl et al., arXiv:2010.07168). So a metal's formation energy can be about 0.1 eV too high for each Sn atom, as our fit to measured intermetallics also finds, with a wide scatter. That changes its energy above the hull only where elemental Sn is a competing phase."], "values": {"plasma_frequency_eV": 3.35, "rms_fermi_velocity_1e5_m_per_s": 3.75, "resistivity_times_mean_free_path_1e-16_ohm_m2": 18.3, "lowest_plasma_frequency_eV": 2.99, "highest_plasma_frequency_eV": 3.98, "resistivity_times_mean_free_path_along_best_axis_1e-16_ohm_m2": 13.0, "resistivity_times_mean_free_path_along_worst_axis_1e-16_ohm_m2": 23.1}, "structure": {"cell": {"a": 6.923, "c": 11.332}, "sites": [["Ti", "4c", 0, 0, 0], ["Nb", "4a", 0, 0, 0.25], ["Sn", "16l", 0.1579, 0.6579, 0.1321]], "relaxed_in": "r²SCAN", "starting_structure": "a calculated one from the Alexandria database"}, "ground_state": {"method": "r²SCAN", "program": "dft", "energy_above_hull_meV_per_atom": 48, "magnetic_order": "none"}, "notes_on_the_results": {"notes": ["The plasma frequency is 2.99 eV in the ab plane and 3.98 along c, with a root mean square of 3.35. On their own k-mesh, these sums have 0.69 states per eV and atom at the Fermi level.", "The resistivity times λ is 23.1 × 10⁻¹⁶ Ω m² in the ab plane and 13.0 along c, with a harmonic mean of 18.3."]}, "run_times": {"this_property": ["r²SCAN single point with band energies (12 atoms, 200 k-points, bands at 34 k-points): 67 s on 4 vCPUs (Intel Xeon).", "r²SCAN single point with band energies, 4 runs (12 atoms, 200 k-points): from 12 s (bands at 84 k-points) to 36 s (bands at 320 k-points) on 16 vCPUs (AMD EPYC), summing to 88 s.", "BoltzTraP2, band interpolation and Boltzmann transport, 3 runs (12 atoms, 9 bands): from 3 s (34 irreducible k-points) to 5 s (187 irreducible k-points) on 4 vCPUs (Intel Xeon), summing to 11 s.", "Together these used 29 vCPU-minutes."]}}